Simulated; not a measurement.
{"formula": "ZnRe2O8", "space_group": "P-3m1", "property": "Bader charges", "method": {"name": "r²SCAN+rVV10, with Bader's analysis of the density", "program": "our DFT code", "known_error": "In our tests on over 100 crystals, our DFT code's and VASP's mean charges of an element differed by 0.01 e in the median, and by about 0.3 e at most, in perchlorates, where our DFT code's match a calculation with all the electrons."}, "notes": ["Sites are numbered by element in the order of the structure's list, and are given only where an element's atoms differ by 0.05 e or more.", "A Bader charge is not an oxidation state: in a salt it's usually smaller, and in an alloy it also counts how the atoms share the space.", "Our own script averages the atoms' charges, and gives any maximum of the density on a bond between two like atoms of a non-metal or metalloid to those atoms.", "The values leave out spin–orbit coupling.", "The remaining notes are on the crystal's structure and ground state.", "The gap in r²SCAN+rVV10 is typically 20 to 30% too narrow, by our tests."], "values": {"mean_charges_e": {"Zn": 1.54, "Re": 2.98, "O": -0.94}, "charges_of_unlike_sites_e": {"O1": -0.88, "O2": -0.96}, "mean_basin_volumes_Å3": {"Zn": 8.3, "Re": 11.6, "O": 17.0}}, "structure": {"cell": {"a": 5.714, "c": 6.002}, "sites": [["Zn", "1a", 0, 0, 0], ["Re", "2d", "1/3", "2/3", 0.2905], ["O", "2d", "1/3", "2/3", 0.5757], ["O", "6i", 0.1682, 0.8318, 0.1962]], "relaxed_in": "r²SCAN+rVV10", "starting_structure": "a calculated one from the Materials Project"}, "ground_state": {"method": "r²SCAN+rVV10", "program": "our DFT code", "energy_above_hull_meV_per_atom": 0, "magnetic_order": "none"}, "notes_on_the_results": {"notes": ["The remaining notes are on the crystal's structure and ground state.", "The crystal's relaxation began in space group P-3 with 11 atoms in the primitive cell, and ended within 0.03 Å of the higher symmetry of space group P-3m1."]}, "run_times": {"this_property": ["Our DFT code, r²SCAN+rVV10 single point with Bader charges (11 atoms, 288 k-points): 17 s on 4 vCPUs (AMD EPYC)."]}}